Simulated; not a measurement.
{"subject": "2H-WSe₂ with Ta on 3.12% of the W sites (5.0×10²⁰ cm⁻³)", "series": ["Dopants on 3.12% of the W sites of 2H-WSe₂ (5.0×10²⁰ cm⁻³)", "Ta on W in 2H-WSe₂"], "host": {"name": "2H-WSe₂", "space_group": "P6_3/mmc", "conventional_vectors_ang": {"a": [3.3, 0.0, 0.0], "b": [-1.65, 2.858, 0.0], "c": [0.0, 0.0, 13.151]}, "about": "Its lattice was relaxed beforehand in our DFT code, with r²SCAN+rVV10. It's the bulk layered crystal, and not a monolayer. Where the cell has several layers, only one holds a dopant.", "conduction_edge_at": "0.54 of the way from Γ to K", "valence_edge_at": "Γ"}, "cell": {"about": "One neutral dopant in a periodic cell with the undoped lattice, so the dopants form an ordered array, all of them substitutional, with no pairs, clusters or compensating defects. It doesn't show whether so much can be dissolved, or how much of it would be active in a real sample. In particular, one neutral dopant can't form a negative DX centre by taking another's electron.", "formula": "W31Se64Ta", "nearest_dopants_apart_ang": 13.2, "vectors_ang": [[0.0, 0.0, 13.151], [13.2, 0.0, 0.0], [6.6, 11.432, 0.0]]}, "structure": {"method": "r²SCAN+rVV10 in VASP 6.6.1 (our patched build), on a k-mesh of 3×3×3, through Γ, with our own optimiser. PBEsol first relaxed 6 starts with no symmetry in a cell of 72 atoms: the dopant on its site, with its neighbours moved out or in, with a bond broken in either of two ways, and shaken. r²SCAN+rVV10 then relaxed the lowest few there, each with the symmetry that it nearly had, and the best once more with no symmetry and a bond stretched. The lowest, and up to three others that might be lower at this concentration, were then relaxed in this cell. A form with less symmetry is taken only if it's lower by about 0.03 eV. In r²SCAN+rVV10, a dopant whose valence differs from the replaced atom's began with a moment, and unless one is given lost it, or was lower without it. A hybrid's own relaxation, which wasn't run, might trap a carrier that this leaves free.", "site": "W site, beside 6 Se", "point_group": "-6m2", "keeps_the_site's_symmetry": true, "dopant's_move_ang": 0.0, "bonds_ang": ["Se 2.565", "Se 2.565", "Se 2.565", "Se 2.565", "Se 2.565", "Se 2.565"], "the_replaced_atom's_bonds_ang": ["Se 2.533", "Se 2.533", "Se 2.533", "Se 2.533", "Se 2.533", "Se 2.533"], "atoms_near_the_dopant_ang": ["Ta 0.000 0.000 0.000", "Se -1.678 -0.969 1.681", "Se -1.678 -0.969 -1.681", "Se 0.000 1.938 1.681", "Se 0.000 1.938 -1.681", "Se 1.678 -0.969 1.681", "Se 1.678 -0.969 -1.681", "W 1.654 2.874 0.000", "W -1.661 -2.870 0.000", "W 3.316 -0.004 0.000", "W 1.661 -2.870 0.000", "W -3.316 -0.004 0.000", "W -1.654 2.874 0.000", "Se 3.300 1.905 1.664", "Se 3.300 1.905 -1.664", "Se 0.000 -3.810 1.664", "Se 0.000 -3.810 -1.664", "Se -3.300 1.905 1.664", "Se -3.300 1.905 -1.664"]}, "lattice_strain": {"method": "r²SCAN+rVV10 in VASP 6.6.1 (our patched build): the doped cell's stress, less the undoped cell's and corrected for the plane waves' cutoff and the forces left on its atoms, over the host's stiffness. This is the strain that would free the cell, to first order, averaged over the dopant's orientations. It includes the free carriers' own effect. The bands below are at the undoped lattice, and the gap's further change is the undoped host's under this strain, in r²SCAN+rVV10.", "known_error": "Against measured lattices, for 17 dopants in Si, Ge, diamond, GaAs, GaSb and two oxides, the median error in the strain over the dopants' density was 0.25 Å³, or 9%, with every sign right, which passed our check. In those oxides, Nb's in SrTiO₃ was 1% too large, and Sn's in In₂O₃ 37% too small. It has no layered host. ", "mean_linear_strain_percent": -0.02, "by_axis_percent": {"across c": 0.223, "along c": -0.506}, "linear_strain_over_the_dopants'_density_ang3": -0.4, "gap's_further_change_eV": -0.026}, "bands": {"method": "Each method is a self-consistent run in VASP 6.6.1 (our patched build) on the structure above, with a Gaussian smearing of 0.08 eV and no spin–orbit coupling. Our own script unfolds its orbitals by projecting them on the host's Bloch states. A doped cell's band edge is where most of the weight of the host's edge state has gone, so the dopant's own states may lie in the gap beyond it. Where the dopant splits degenerate states, an edge or valley is the mean of those that fold onto one k-point of the cell. Changes are from the same cell with no dopant, and an edge's own shift is against the mean potential at the cores of the host's atoms beyond the dopant's neighbours. A share on an atom is that of the weight within all the atoms' spheres. Carriers count as free where over half of their orbital (or 35%, if that gives a whole number of them) lies on the host's few states nearest the edge, or nearly all on its nearest dozen, and the edge itself holds some. Two filled orbitals that share one such state evenly count as one. The plane waves reach 330 eV, with the PAW files Se_GW, Ta_pv and W_sv. The undoped host's Fermi surface for that many carriers comes from fine k-meshes of its primitive cell, in the same method, at 0 K, and gives the rigid bands' values. The unfolded band's shift and slope at 4 pairs of k-points then give the values with the dopant, and those with the same carriers in a uniform background in its place. Those points lie away from the array's Bragg planes, on HSE06's surface for the nearest of 0.5, 1, 2 or 3 carriers in the cell. An ordered array also slows an orbital just by mixing in the host's states that it folds nearby, as a random alloy wouldn't. So the slope is divided by that which the same mixture of up to 14 of the nearest would have in the rigid bands. The Fermi level and the edges keep the array's repulsion between those states, except among nearly level ones, whose mean is taken. The optical mass is ne²/ε₀ωp², with ωp unscreened, so a measured plasma edge lies lower by about √ε∞. It has no enhancement by phonons. None of these functionals has the carriers' dynamical screening, which narrows a real doped crystal's gap, and only the hybrid has part of their exchange. The array folds host states near the valence edge onto each other, and the dopant's self-consistent potential mixes them. The scattering potential is the root-mean-square matrix element between those that first become nearly level, about 0.27 eV from the edge and 0.95 Å⁻¹ apart, times the cell's volume. Where a second band is nearly level at the same wavevector, the mean includes the element with it too, which may be zero by symmetry. In the Born approximation the rate of scattering between them goes as its square. It isn't a mobility, and says nothing of scattering between other states. It's left out where the dopant mixes them strongly with further levels.", "known_error": "The masses missed our check against measured plasma energies: for 10 pairs of host and dopant, HSE06's median error was 32%, and the meta-GGAs' 19 to 34%. In HSE06, Mo in In₂O₃ got no mass, and counts as a miss. P in Ge was within 1%, Sn in In₂O₃ about 10% too light, C in GaAs 45% too heavy, and Nb in SrTiO₃ 65% too light. Two labs' masses for Al in ZnO themselves differ by a factor of 1.8. The rise of the absorption edge, or of the Fermi level over the valence edge, missed our check: for 10 donors in oxides and GaN, HSE06's was always above the measured one, by a median of 0.24 eV, or 82%, and the meta-GGAs' by 0.23 to 0.29 eV. It had the right order in 39 of the 41 pairs of one lab's samples that differ by over 0.05 eV. The gap's narrowing by carriers missed our check: for Si in β-Ga₂O₃ and Zn in GaAs, HSE06 gave only about 12% of that inferred from measurements, and the meta-GGAs about 5%. In our tests on F in ZnO and Al in Si, a cutoff of 620 eV with finer grids moved the meta-GGAs' change of gap, Fermi level and mass by at most 1%. For Al in 54 atoms of Si, a finer k-mesh moved HSE06's by 3%, 1% and under 1%. The array's shape matters. For 147 dopants in two shapes of cell, scaled to one concentration, r²SCAN's change of gap differed by a median of 0.012 eV (28% of it), and for one in ten by over 0.04 eV, or more than its own size. Between two shapes of cell, for 120 donors and acceptors in r²SCAN, the dopant's effect on the Fermi level differed by a median of 0.006 eV (2% of its depth), and for one in ten by over 0.04 eV (9%). Its effect on the mass differed by under 4% of the mass for nine in ten. ", "r²SCAN, a meta-GGA": {"k_mesh": "4×4×4, shifted off Γ", "spin": "It was run without spin.", "outcome": "Each dopant gives 1 free hole to the host's valence band, or 5.0×10²⁰ cm⁻³.", "undoped_gap_eV": 1.136, "gap_change_eV": -0.029, "conduction_edge": {"shift_eV": 0.026, "weight_kept_percent": 98, "on_the_dopant_percent": 0.7}, "valence_edge": {"shift_eV": 0.056, "weight_kept_percent": 97, "on_the_dopant_percent": 3.1}, "next_valleys": [{"band": "conduction", "at": "0.25 of the way from K to H", "from_the_edge_when_undoped_eV": 0.255, "change_eV": 0.012}, {"band": "valence", "at": "K", "from_the_edge_when_undoped_eV": 0.225, "change_eV": -0.041}], "free_holes": {"with_the_dopant": {"fermi_level_below_the_valence_edge_eV": 0.223, "fermi_level_below_the_conduction_edge_eV": 1.33, "optical_mass_in_electron_masses": 0.883, "unscreened_plasma_energy_eV": 0.887}, "undoped_in_a_uniform_background": {"gap_change_eV": 0.007, "fermi_level_below_the_valence_edge_eV": 0.257, "optical_mass_in_electron_masses": 0.856, "unscreened_plasma_energy_eV": 0.901}, "undoped_with_rigid_bands": {"fermi_level_below_the_valence_edge_eV": 0.258, "optical_mass_in_electron_masses": 0.852, "optical_mass_by_axis": {"across c": 0.776, "along c": 1.06}, "unscreened_plasma_energy_eV": 0.903, "states_at_the_fermi_level_per_eV_cm3": 4.2e+21}, "rigid_bands'_change_with_spin_orbit_coupling": {"fermi_level's_depth_eV": -0.053, "optical_mass_percent": -15}}, "band_at_the_fermi_surface": {"slope_over_the_undoped_band's": 0.97, "at_each_pair_of_k_points": [0.96, 0.97, 0.97, 0.97], "with_only_the_seven_nearest_put_down_to_the_array": 0.94, "with_the_array's_own_slowing": 0.75, "weight_kept_percent": 79, "on_the_dopant_percent": 6.0, "mostly_in_its_shell": "d", "on_the_replaced_atom_when_undoped_percent": 2.3}, "scattering_potential_for_holes_eV_ang3": 44.0}, "TASK, a meta-GGA made for band gaps": {"k_mesh": "4×4×4, shifted off Γ", "spin": "It was run without spin.", "outcome": "Each dopant gives 1 free hole to the host's valence band, or 5.0×10²⁰ cm⁻³.", "undoped_gap_eV": 1.395, "gap_change_eV": -0.04, "conduction_edge": {"shift_eV": 0.025, "weight_kept_percent": 98, "on_the_dopant_percent": 0.6}, "valence_edge": {"shift_eV": 0.065, "weight_kept_percent": 96, "on_the_dopant_percent": 3.3}, "next_valleys": [{"band": "conduction", "at": "0.25 of the way from K to H", "from_the_edge_when_undoped_eV": 0.096, "change_eV": 0.016}, {"band": "valence", "at": "K", "from_the_edge_when_undoped_eV": 0.222, "change_eV": -0.04}], "free_holes": {"with_the_dopant": {"fermi_level_below_the_valence_edge_eV": 0.23, "fermi_level_below_the_conduction_edge_eV": 1.585, "optical_mass_in_electron_masses": 0.83, "unscreened_plasma_energy_eV": 0.915}, "undoped_in_a_uniform_background": {"gap_change_eV": 0.003, "fermi_level_below_the_valence_edge_eV": 0.265, "optical_mass_in_electron_masses": 0.809, "unscreened_plasma_energy_eV": 0.927}, "undoped_with_rigid_bands": {"fermi_level_below_the_valence_edge_eV": 0.265, "optical_mass_in_electron_masses": 0.807, "optical_mass_by_axis": {"across c": 0.729, "along c": 1.03}, "unscreened_plasma_energy_eV": 0.928, "states_at_the_fermi_level_per_eV_cm3": 4.3e+21}}, "band_at_the_fermi_surface": {"slope_over_the_undoped_band's": 0.97, "at_each_pair_of_k_points": [0.96, 0.98, 0.98, 0.98], "with_only_the_seven_nearest_put_down_to_the_array": 0.94, "with_the_array's_own_slowing": 0.72, "weight_kept_percent": 76, "on_the_dopant_percent": 6.3, "mostly_in_its_shell": "d", "on_the_replaced_atom_when_undoped_percent": 2.3}, "scattering_potential_for_holes_eV_ang3": 49.0}, "LAK, a meta-GGA made for gaps and bonding": {"k_mesh": "4×4×4, shifted off Γ", "spin": "It was run without spin.", "outcome": "Each dopant gives 1 free hole to the host's valence band, or 5.0×10²⁰ cm⁻³.", "undoped_gap_eV": 1.201, "gap_change_eV": -0.035, "conduction_edge": {"shift_eV": 0.027, "weight_kept_percent": 98, "on_the_dopant_percent": 0.7}, "valence_edge": {"shift_eV": 0.062, "weight_kept_percent": 97, "on_the_dopant_percent": 3.1}, "next_valleys": [{"band": "conduction", "at": "0.25 of the way from K to H", "from_the_edge_when_undoped_eV": 0.263, "change_eV": 0.014}, {"band": "valence", "at": "K", "from_the_edge_when_undoped_eV": 0.223, "change_eV": -0.033}], "free_holes": {"with_the_dopant": {"fermi_level_below_the_valence_edge_eV": 0.232, "fermi_level_below_the_conduction_edge_eV": 1.397, "optical_mass_in_electron_masses": 0.838, "unscreened_plasma_energy_eV": 0.911}, "undoped_in_a_uniform_background": {"gap_change_eV": 0.001, "fermi_level_below_the_valence_edge_eV": 0.265, "optical_mass_in_electron_masses": 0.81, "unscreened_plasma_energy_eV": 0.926}, "undoped_with_rigid_bands": {"fermi_level_below_the_valence_edge_eV": 0.264, "optical_mass_in_electron_masses": 0.809, "optical_mass_by_axis": {"across c": 0.751, "along c": 0.955}, "unscreened_plasma_energy_eV": 0.927, "states_at_the_fermi_level_per_eV_cm3": 4.2e+21}}, "band_at_the_fermi_surface": {"slope_over_the_undoped_band's": 0.97, "at_each_pair_of_k_points": [0.95, 0.97, 0.97, 0.97], "with_only_the_seven_nearest_put_down_to_the_array": 0.94, "with_the_array's_own_slowing": 0.75, "weight_kept_percent": 79, "on_the_dopant_percent": 5.9, "mostly_in_its_shell": "d", "on_the_replaced_atom_when_undoped_percent": 2.3}, "scattering_potential_for_holes_eV_ang3": 45.0}, "no_result": {"HSE06": "It wasn't run in this cell."}, "agreement": "The methods agree on the number of free carriers. At the undoped lattice the gap narrows in r²SCAN, TASK and LAK. Against the rigid bands', the optical mass changes by no more than 8% in r²SCAN, TASK and LAK."}, "run_times": ["PBEsol relaxation of a doped cell in VASP, 6 runs (72 atoms): 430 to 1,263 s each on 16 vCPUs (AMD EPYC, Intel Xeon).", "r²SCAN+rVV10 relaxation of a doped cell in VASP, 3 runs (72 to 96 atoms): 745 to 2,257 s each on 32 vCPUs (AMD EPYC, Intel Xeon).", "r²SCAN bands of the doped cell in VASP (96 atoms): 1,164 s on 32 vCPUs (Intel Xeon).", "r²SCAN+rVV10 stress of the doped cell in VASP (96 atoms): 1,539 s on 32 vCPUs (AMD EPYC).", "r²SCAN+rVV10 stress of the undoped cell in VASP (96 atoms): 1,237 s on 32 vCPUs (AMD EPYC).", "r²SCAN bands of the undoped cell in VASP (96 atoms): 1,706 s on 32 vCPUs (AMD EPYC).", "r²SCAN bands of the undoped cell with carriers in a uniform background in VASP (96 atoms): 1,156 s on 32 vCPUs (Intel Xeon).", "TASK bands of the doped cell in VASP (96 atoms): 1,718 s on 32 vCPUs (AMD EPYC).", "TASK bands of the undoped cell in VASP (96 atoms): 1,294 s on 32 vCPUs (Intel Xeon).", "TASK bands of the undoped cell with carriers in a uniform background in VASP (96 atoms): 844 s on 32 vCPUs (Intel Xeon).", "LAK bands of the doped cell in VASP (96 atoms): 1,177 s on 32 vCPUs (AMD EPYC).", "LAK bands of the undoped cell in VASP (96 atoms): 1,662 s on 32 vCPUs (AMD EPYC).", "LAK bands of the undoped cell with carriers in a uniform background in VASP (96 atoms): 1,701 s on 32 vCPUs (AMD EPYC)."]}